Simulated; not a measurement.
{"formula": "Na5AgGe2S7", "space_group": "C2/c", "property": "effective masses", "method": {"name": "r²SCAN without spin–orbit coupling or phonons, as the bare bands' conductivity masses, averaged over each edge's carriers at 300 K", "program": "The DFT code and BoltzTraP2 26.3.1", "known_error": "We have no test on bands as narrow as its holes', whose masses depend strongly on the functional, and whose real carriers often hop as small polarons, while in our tests the electrons' masses of 12 semiconductors were 8% off HSE06's."}, "notes": ["A carrier's mass is the harmonic mean over directions.", "The distance to the next band is the least at one k-point, among the states within 0.1 eV of the edge.", "Coordinates of k are in the reciprocal axes of the conventional cell.", "The remaining notes are on the crystal's structure and ground state.", "r²SCAN puts Cu's and Ag's filled d levels too high, so such a compound's gap is typically 0.6 to 1.1 eV too narrow, and can close."], "values": {"electron_mass_mₑ": 0.41, "electron_masses_by_direction_mₑ": {"along b": 0.37, "at 18° from [10−1]": 0.39, "at 9° from [101]": 0.47}, "electron_density_of_states_mass_mₑ": 0.39, "effective_density_of_conduction_states_at_300_K_per_cm3": 6e+18, "conduction_bottom_at": "Γ", "distance_to_the_next_conduction_band_eV": 0.41, "hole_mass_mₑ": 3.4, "hole_masses_by_direction_mₑ": {"along [101]": 1.7, "along b": 5.5, "at 23° from a": 9.3}, "hole_density_of_states_mass_mₑ": 3.8, "effective_density_of_valence_states_at_300_K_per_cm3": 1.9e+20, "valence_top_at": "zone-boundary point k = (0, 1, 0)", "distance_to_the_next_valence_band_eV": 0.02}, "structure": {"cell": {"a": 9.154, "b": 10.255, "c": 14.779, "beta": 103.89}, "sites": [["Na", "4a", 0, 0, 0], ["Na", "8f", 0.119, 0.3549, 0.0816], ["Na", "8f", 0.2435, 0.2236, 0.3599], ["Ag", "4e", 0, 0.9166, 0.25], ["Ge", "8f", 0.1592, 0.4223, 0.8603], ["S", "4e", 0, 0.4576, 0.25], ["S", "8f", 0.0625, 0.2368, 0.8928], ["S", "8f", 0.1307, 0.1128, 0.1837], ["S", "8f", 0.1953, 0.4338, 0.4746]], "relaxed_in": "r²SCAN", "starting_structure": "a measured one from the Crystallography Open Database"}, "ground_state": {"method": "r²SCAN", "program": "dft", "energy_above_hull_meV_per_atom": 0, "magnetic_order": "none"}, "run_times": {"this_property": ["r²SCAN single point with band energies, 5 runs (30 atoms, 18 k-points): from 16 s (bands at 30 k-points) to 69 s (bands at 229 k-points) on 16 vCPUs (AMD EPYC), summing to 4.3 min.", "BoltzTraP2, band interpolation and Boltzmann transport (30 atoms, 5 bands, 437 irreducible k-points): 3 s on 4 vCPUs (AMD EPYC).", "Together these used 70 vCPU-minutes."]}}